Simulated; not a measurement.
{"formula": "KLiTmF5", "space_group": "P2_1/c", "property": "lattice thermal conductivity", "of": {"temperature_K": 600}, "method": {"name": "the phonons' Boltzmann equation with three-phonon, four-phonon and isotope scattering, and wave-like tunnelling between branches, on forces from r²SCAN", "program": "Our DFT code, phono3py 4.13 and FourPhonon 1.3, with our own scripts for the force constants", "known_error": "In our tests near 300 K, some in PBEsol, crystals that were too anharmonic for this method or had imaginary modes came out at 0.3 to 4 times the measured value."}, "notes": ["The crystal is taken as perfectly ordered, and any mixing of its elements on one kind of site, as in a solid solution, would usually lower the conductivity, and greatly if their masses differ widely.", "Wavevectors q are in the reciprocal axes of the conventional cell.", "Our tests of these vibrations against measurement had no crystal with a partly filled 4f shell in the core.", "The remaining notes are on the crystal's structure and ground state.", "Tm is calculated as trivalent, with its 4f electrons held in the core, so their moment and levels are left out. Its PAW file is pslibrary's, regenerated with an added f projector that was set by agreement with VASP.", "Tm's empty 4f level may really lie below the conduction band, and narrow the gap.", "The gap in r²SCAN is usually too narrow, unless a real 4f level lies inside it."], "caution": "Some of these results are doubtful; see the notes after them.", "structure": {"cell": {"a": 6.343, "b": 11.642, "c": 6.183, "beta": 113.72}, "sites": [["K", "4e", 0.0541, 0.1509, 0.0408], ["Li", "4e", 0.4395, 0.7462, 0.5393], ["Tm", "4e", 0.3177, 0.5023, 0.1804], ["F", "4e", 0.0448, 0.5098, 0.8272], ["F", "4e", 0.2744, 0.6928, 0.2225], ["F", "4e", 0.2912, 0.1733, 0.7783], ["F", "4e", 0.3349, 0.5298, 0.5488], ["F", "4e", 0.4644, 0.1041, 0.4652]], "relaxed_in": "r²SCAN", "starting_structure": "a calculated one from the Materials Project"}, "values": {"conductivity_W_per_m_K": null}, "ground_state": {"method": "r²SCAN", "program": "our DFT code", "energy_above_hull_meV_per_atom": 0, "magnetic_order_without_4f_moments": "none"}, "notes_on_the_results": {"notes": ["The conductivity isn't settled, since at 600 K the calculated widths of its phonons are on average 9.3% of their frequencies, and we trust this perturbation theory only up to 8%. The fitted force constants give no imaginary phonon.", "The solution itself came to 1.36 W/(m K), as a mean over directions. That and the figures below may be far off, and count as no values. In our tests, crystals that were too anharmonic mostly came out at 0.4 to 0.9 times their measured conductivities, but CuI at 4 times. The force constants were fitted to the forces in 70 randomly displaced supercells, with Born charges found by perturbation theory in our DFT code with r²SCAN.", "By direction, the solution came to 1.40 W/(m K) along a, 1.12 along b and 1.54 along c.", "The heat capacity is 3.04 MJ/(m³ K). In displacements as large as classical thermal motion's, the cubic forces are 30% of the harmonic ones. The strongest bonds set that figure, which says little of a loosely held atom. Over all the modes, most of which carry little heat, the phonons' widths are on average 9.3% of their frequencies. Four-phonon collisions make 15% of the scattering of those that carry the heat.", "Half of the heat is carried by phonons below 47 cm⁻¹, and nine tenths below 156, in a spectrum that reaches 583. Half is carried by free paths of over 7.3 nm, in modes that hold 0.62% of the heat capacity. Half is carried by phonons that are faster than 2.3 km/s, and half by those that live longer than 2.6 ps. These medians follow whichever modes still carry the heat, so more scattering can raise them.", "By frequency, in steps of 50 cm⁻¹ from zero, the shares of the heat are 53, 30, 7, 3, 2 and 1%, with 5% above 300. By branch, counted from the lowest at each wavevector, the first 6 carry 18, 25, 16, 5, 11 and 3%, and the other 90 together 21%.", "These are the 8 modes with the largest shares of the heat on this mesh of 147 wavevectors, each with its number of equivalent wavevectors, its frequency, speed and lifetime, and their joint share: branch 3 at q = (1/7, 0, 0), ×2, 41 cm⁻¹, 5.1 km/s, 5.6 ps, 4.2%; branch 3 at q = (0, 0, 1/7), ×2, 41 cm⁻¹, 4.9 km/s, 5.3 ps, 3.8%; branch 2 at q = (0, 0, 1/7), ×2, 23 cm⁻¹, 2.8 km/s, 14 ps, 3.3%; branch 3 at q = (1/7, 0, −1/7), ×2, 40 cm⁻¹, 4.1 km/s, 5.7 ps, 2.9%; branch 2 at q = (1/7, 0, 0), ×2, 22 cm⁻¹, 2.7 km/s, 13 ps, 2.9%; branch 2 at q = (1/7, 1/3, 0), ×4, 34 cm⁻¹, 2.5 km/s, 6.2 ps, 2.4%; branch 2 at q = (1/7, 0, −1/7), ×2, 21 cm⁻¹, 2.4 km/s, 13 ps, 2.3%; branch 2 at q = (0, 1/3, 1/7), ×4, 33 cm⁻¹, 2.4 km/s, 6.0 ps, 2.1%. The modes nearest Γ also stand for the longer waves that the mesh misses, so their shares, and those of the lowest frequencies, depend on the mesh. The four-phonon rates are sampled at random, so the lifetime and share of a mode that is scattered mostly that way can be far off.", "It would be 11% higher without four-phonon scattering, the same with one isotope of each element, and the same by relaxation times, which treat every collision as resisting the flow. Tunnelling between modes gives 45% of it, or 0.61 W/(m K), which is left out of the shares of the heat above. Our own correction for the longest sound waves, which phono3py's mesh samples poorly, gives 10% of the conductivity. In grains of 100 nm, whose walls scatter every phonon, it is 1.27 W/(m K), or 93% as much. That includes 0.61 W/(m K) of tunnelling, which was calculated again with the walls' scattering added to the modes' widths. Of the heat in those grains, tunnelling aside, half is carried below 52 cm⁻¹ and nine tenths below 179, and the lowest three branches carry 56%. With tunnelling, the conductivity within such a grain is 1.30 W/(m K) along a, 1.07 along b and 1.43 along c. Tunnelling isn't calculated again for the mean values without four-phonon scattering and with one isotope of each element, but is held at 0.61 W/(m K).", "By the fitted force constants, the lowest optical mode at Γ is 47 cm⁻¹, moving the atoms mostly along a, with 65% of its kinetic energy on Tm and 25% on F; and the lowest mode of the waves that double the cell, at q = (0, 1/2, 0), is 31 cm⁻¹, moving the atoms mostly along a, with 58% of its kinetic energy on Tm, 29% on F and 11% on K. Under 40 cm⁻¹ the fit can be off by tens of cm⁻¹, and can hide a weak instability. A mode can be low because its atoms are heavy, so these shares needn't show which atom is held most loosely.", "At 600 K its phonons are strongly damped. Heat then also shifts their frequencies, which is left out, and can change the value by a third or more. The 4f levels of Tm, which scatter phonons and hold heat in a real crystal, are left out.", "A separate calculation of its harmonic spectrum, by frozen waves, found no imaginary mode at its own wavevectors."]}, "run_times": {"this_property": ["Drawing of randomly displaced supercells: 3 s on 4 vCPUs (AMD EPYC).", "Our DFT code, r²SCAN single point, 72 runs: from 9 s (96 atoms, 2 k-points) to 41 s (160 atoms, 6 k-points) on 16 vCPUs (AMD EPYC), summing to 21 min.", "Our DFT code, r²SCAN single point, 2 runs (128 atoms, 1 k-point): 22 s each on 4 vCPUs (AMD EPYC).", "Our DFT code, r²SCAN DFPT permittivity and Born charges with their ground state (32 atoms, 24 k-points): 2.5 min on 16 vCPUs (AMD EPYC).", "phono3py and FourPhonon, phonon Boltzmann transport with three-phonon scattering and randomly sampled four-phonon processes, after a fit of force constants to given forces (32 atoms, 147 three-phonon q-points): 16 min on 16 vCPUs (AMD EPYC).", "Together these used 11 vCPU-hours."]}}